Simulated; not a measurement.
{"formula": "SnC2O4", "space_group": "C2/c", "property": "effective masses", "method": {"name": "r²SCAN+rVV10 without spin–orbit coupling or phonons, as the bare bands' conductivity masses, averaged over each edge's carriers at 300 K", "program": "The DFT code and BoltzTraP2 26.3.1", "known_error": "We have no test on bands as narrow as its electrons', whose masses depend strongly on the functional, and whose real carriers often hop as small polarons, while in our tests the holes' masses of nine semiconductors were 13% off HSE06's."}, "notes": ["A carrier's mass is the harmonic mean over directions.", "The distance to the next band is the least at one k-point, among the states within 0.1 eV of the edge.", "Coordinates of k are in the reciprocal axes of the conventional cell.", "The remaining notes are on the crystal's structure and ground state.", "The gap in r²SCAN+rVV10 is typically 20 to 30% too narrow, by our tests."], "structure": {"cell": {"a": 10.261, "b": 5.421, "c": 8.166, "beta": 124.76}, "sites": [["Sn", "4e", 0, 0.1245, 0.25], ["C", "8f", 0.1975, 0.2979, 0.0327], ["O", "8f", 0.066, 0.1904, 0.9596], ["O", "8f", 0.2481, 0.4735, 0.152]], "relaxed_in": "r²SCAN+rVV10", "starting_structure": "a calculated one from the Materials Project"}, "values": {"electron_mass_mₑ": 5.3, "electron_masses_by_direction_mₑ": {"at 13° from c": 3.0, "at 13° from the normal to the bc plane": 7.5, "along b": 9.8}, "electron_density_of_states_mass_mₑ": 8.0, "effective_density_of_conduction_states_at_300_K_per_cm3": 5.7e+20, "conduction_bottom_at": "near k = (1, 0.28, 0)", "distance_to_the_next_conduction_band_eV": 0.02, "hole_mass_mₑ": 1.9, "hole_masses_by_direction_mₑ": {"at 25° from c": 0.73, "at 25° from the normal to the bc plane": 9.0, "along b": 13}, "hole_density_of_states_mass_mₑ": 8.1, "effective_density_of_valence_states_at_300_K_per_cm3": 5.8e+20, "valence_top_at": "near k = (0.82, 0, −0.15)", "distance_to_the_next_valence_band_eV": 0.33}, "ground_state": {"method": "r²SCAN+rVV10", "program": "dft", "energy_above_hull_meV_per_atom": 170, "magnetic_order": "none"}, "run_times": {"this_property": ["r²SCAN+rVV10 single point with band energies, 5 runs (14 atoms, 60 k-points): from 7 s (bands at 85 k-points) to 16 s (bands at 288 k-points) on 16 vCPUs (AMD EPYC), summing to 59 s.", "r²SCAN+rVV10 single point with band energies (14 atoms, 60 k-points, bands at 2 k-points): 10 s on 4 vCPUs (AMD EPYC).", "BoltzTraP2, band interpolation and Boltzmann transport (14 atoms, 4 bands, 598 irreducible k-points): 6 s on 4 vCPUs (Intel Xeon).", "Together these used 17 vCPU-minutes."]}}